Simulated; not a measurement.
{"formula": "La8Zn2Ge", "space_group": "C2/m", "property": "optical response and colour of a metal", "method": {"name": "r²SCAN", "program": "dft", "known_error": "In our tests on 21 metals, its reflectance near 633 nm missed the measured one by 4 percentage points in the median, but by 19 to 28 in copper, TiN and AuAl₂, and in an earlier test by 38 in VN."}, "notes": ["The spectrum is that of independent particles, without local fields or spin–orbit coupling. The free electrons' damping isn't calculated, but taken as 0.1 eV. The transitions between bands are smeared by 0.1 eV, and their lifetimes, which would smooth peaks and dips, are left out.", "A reflectance is a flat surface's at normal incidence, and the colour is that of its mirror reflection in daylight. They and ε are means over polarisations. The film is free-standing and has that mean ε, and the sunlight is AM1.5G. The sphere is far smaller than the wavelength, and a value for a range is a mean over photon energy.", "r²SCAN misplaces the f levels of La, so the transitions from or to them are unreliable.", "The lowest plasmon is taken as the first energy at which ε₁ rises through zero with an ε₂ under 2, or under 5 if that zero is sharp. The strongest peak of energy loss can lie far higher. Over 8 eV ε₁ often grazes zero, so the plasmon can be many eV wide, and another zero could have counted. Its energy hasn't been tested against measurement."], "values": {"unscreened_plasma_energy_of_free_electrons_eV": 2.21, "least_unscreened_plasma_energy_over_polarisations_eV": 1.94, "polarisation_of_plasmon_and_onset": "in the direction in which the crystal conducts best", "lowest_plasmon_eV": 11.23, "interband_onset_eV": null, "reflectance_percent": {"450 nm": 63, "550 nm": 66, "633 nm": 65, "650 nm": 65}, "permittivity_at_633_nm": {"ε1": -9.8, "ε2": 23}, "interband_ε2": {"0.5 eV": 89, "0.75 eV": 67, "1 eV": 52, "1.25 eV": 43, "1.5 eV": 35, "2 eV": 23, "3 eV": 10, "5 eV": 4.6}, "plasmonic_quality_−ε1/ε2_at_633_nm": 0.42, "colour_CIELAB": {"L*": 85, "a*": -1, "b*": 2, "C*": 2}, "sunlight_absorbed_by_an_opaque_piece_percent": 33, "daylight_through_a_10_nm_film_percent": 21, "width_of_hyperbolic_range_eV": 0.0, "absorption_of_a_small_sphere_in_water_um2_per_um3": {"400 to 700 nm": 16, "700 to 1350 nm": 3.8}, "mean_interband_ε2_from_800_to_2500_nm": 55}, "structure": {"cell": {"a": 19.125, "b": 5.219, "c": 7.371, "beta": 112.45}, "sites": [["La", "4i", 0.0882, 0, 0.462], ["La", "4i", 0.1695, 0, 0.9949], ["La", "4i", 0.3005, 0, 0.6685], ["La", "4i", 0.4848, 0, 0.2244], ["Zn", "4i", 0.3322, 0, 0.2913], ["Ge", "2a", 0, 0, 0]], "relaxed_in": "r²SCAN", "starting_structure": "a calculated one from the Alexandria database"}, "ground_state": {"method": "r²SCAN", "program": "dft", "energy_above_hull_meV_per_atom": 63, "magnetic_order": "none"}, "notes_on_the_results": {"notes": ["The free electrons' plasma energy is 2.21 eV (2.5 nearly perpendicular to the bc plane, 2.1 at 9° from c and 1.9 along b). The plasmon is given for light polarised in the direction in which the crystal conducts best. With the transitions between bands, the lowest plasmon lies at 11.23 eV, where that polarisation's ε₁ rises through zero and ε₂, with the free electrons' part, is 0.75.", "For light polarised in the direction in which the crystal conducts best, the ε₂ of the transitions between bands is already over 1 at 0.3 eV, the lowest energy that is looked at, so no onset is given. A clear window, in which it stays under 1 just above the plasmon, is looked for only where the plasmon lies under 5 eV.", "At 633 nm, depending on the polarisation, the reflectance runs from 64 to 67%, a contrast of 2 points by the unrounded values.", "The absorption of a small sphere of it in water has no strong, clear peak between 0.5 and 5 eV, but rises to 115 μm² per μm³ by 5 eV. The sphere's plasmon needs ε₁ near −3.5 and a small ε₂.", "From 0.3 eV, the lowest energy that is looked at, to 1.30 eV, ε₁ is negative for one polarisation and positive for another. But to count as hyperbolic it has to be larger in size than ε₂ in both, and no such range is 0.05 eV wide. Within that stretch it comes nearest at 0.40 eV, where ε is −16 + 119i nearly perpendicular to the bc plane and 13 + 102i along b."]}, "run_times": {"this_property": ["r²SCAN single point with independent-particle optics (11 atoms, 200 k-points, 100-point k-mesh for the optics, 252 bands, k·p interpolation between the k-points): 68 s on 16 vCPUs (AMD EPYC)."]}}